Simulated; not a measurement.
{"formula": "Cs2Sn2SeS2", "space_group": "C2/m", "property": "orbital make-up of the electronic states", "method": {"name": "r²SCAN+rVV10, with Löwdin's projections of the states", "program": "our DFT code", "known_error": "In our tests on 61 crystals, our DFT code and VASP agreed within 0.05 eV on a centre and 1 point on a share nine times in ten, but another choice of orbitals often changes a share by 10 to 60% of itself, and typically moves a centre by 0.1 eV, or by 0.3 for an early metal's d and 0.7 for a metal's p."}, "notes": ["Our DFT code projects the states on free atoms' orbitals, made orthogonal by Löwdin's method, and our own script averages over energy, so counts and shares are approximate.", "A shell's centre is the mean energy of the middle 80% of its filled states, over all its element's atoms, and its marks are the means around their 10% and 90% points. Its count includes its share of the bonds, so a formally empty shell has one too.", "Energies are from the valence-band top, and states are counted down to −17 eV. A shell may have gaps between its marks, so its centre is a mean and needn't be a level. Weight in a distant band can pull a mark far out, and the centre too.", "The shares of the highest filled and the lowest empty state are means over any states that are degenerate with them. Those within 0.3 eV can differ, since a flatter band nearby can outweigh that state.", "The rest of the states lies in shells that aren't named, such as most elements' outer s, or in no orbital, as between the atoms. Most metals' empty p shells aren't projected on, so their neighbours' counts and shares take in part of that weight.", "The empty d shell of Cs isn't projected on, so the other atoms' shares take in part of that weight.", "These states are calculated without spin–orbit coupling, which would split Cs 5p, Se 4p and Sn 5p."], "caution": "The crystal's structure or ground state is in some doubt; see the notes after the results.", "structure": {"cell": {"a": 13.615, "b": 3.99, "c": 10.055, "beta": 122.24}, "sites": [["Cs", "4i", 0.4452, 0, 0.6655], ["Sn", "4i", 0.2284, 0, 0.1198], ["Se", "2a", 0, 0, 0], ["S", "4i", 0.1962, 0, 0.6797]], "relaxed_in": "r²SCAN+rVV10", "starting_structure": "a calculated one from the Alexandria database"}, "values": {"filled_shells": {"Cs 5p": {"electrons_per_atom": 6.0, "centre_eV": -9.25, "lower_mark_eV": -9.6, "upper_mark_eV": -8.8}, "Sn 5s": {"electrons_per_atom": 1.7, "centre_eV": -6.52, "lower_mark_eV": -10.9, "upper_mark_eV": -1.2}, "Sn 5p": {"electrons_per_atom": 2.0, "centre_eV": null, "lower_mark_eV": null, "upper_mark_eV": -1.6}, "Se 4p": {"electrons_per_atom": 4.9, "centre_eV": -2.34, "lower_mark_eV": -5.6, "upper_mark_eV": -1.1}, "S 3p": {"electrons_per_atom": 4.9, "centre_eV": -2.96, "lower_mark_eV": -5.5, "upper_mark_eV": -1.6}}, "shares_within_0.3_eV_of_the_valence_band_top_percent": {"S 3p": 42, "Sn 5s": 29, "Sn 5p": 15, "Se 4p": 6, "the rest": 8}, "shares_within_0.3_eV_of_the_conduction_band_bottom_percent": {"Sn 5p": 65, "S 3p": 12, "Sn 5s": 5, "Se 4p": 2, "the rest": 17}, "shares_of_the_highest_filled_state_percent": {"S 3p": 44, "Sn 5s": 31, "Sn 5p": 14, "Se 4p": 5, "the rest": 5}, "shares_of_the_lowest_empty_state_percent": {"Sn 5p": 64, "S 3p": 15, "Sn 5s": 1, "the rest": 21}}, "ground_state": {"method": "r²SCAN+rVV10", "program": "our DFT code", "energy_above_hull_meV_per_atom": 59, "magnetic_order": "none"}, "notes_on_the_results": {"notes": ["Part of Sn 5p lies far down, among the s bands, which pull its lower mark down to −12.4 eV, and can pull its centre too, which comes out at −4.52 eV, so neither is given as a value.", "The highest energy at which Cs 5p holds most of the states is −8.73 eV, and the next band begins 0.45 eV above that.", "The remaining notes are on the crystal's structure and ground state.", "At its size, the gap in r²SCAN+rVV10 is typically 20 to 40% too narrow, by our tests, and can be under half the real one."]}, "run_times": {"this_property": ["Our DFT code, r²SCAN+rVV10 single point with density of states (7 atoms, 8×8×8 k-mesh, 15×15×15 k-mesh for the density of states): 1.9 min on 16 vCPUs (Intel Xeon)."]}}